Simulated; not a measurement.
{"formula": "Ti0.75V0.25Al3", "space_group": "I4/mmm", "property": "random alloy", "of": {"alloy": "Ti1-xVxAl3", "x": 0.25}, "method": {"name": "r²SCAN on a special quasirandom cell of 64 atoms, at 0 K and without the entropy of mixing", "program": "The DFT code, and icet 4.0 for the arrangement", "known_error": "We have no test on such alloys, and in our tests on eight alloys of two metals, the mixing energy missed the measured or fitted one by 17 meV per atom on average, and by 48 in Cu–Au."}, "notes": ["Neither end member was found to have moments, and the cell was calculated without spin.", "The cell holds only 4 V atoms, so it is a rough stand-in for a random alloy.", "The distances are means over each shared site's 12 nearest atoms.", "The formation energy is relative to ω-Ti (lower in r²SCAN than its usual form), bcc V and fcc Al.", "Our list of phases has no other structure of this formula, so none was compared."], "structure": {"cell": {"a": 3.802, "c": 8.49}, "sites": [[{"Ti": 0.75, "V": 0.25}, "2a", 0, 0, 0], ["Al", "2b", 0, 0, 0.5], ["Al", "4d", 0, 0.5, 0.25]], "relaxed_in": "r²SCAN", "starting_structure": "one between the relaxed TiAl3 and VAl3, both begun in the structure of TiAl3, which is a calculated one from the Materials Project"}, "values": {"mixing_energy_meV_per_atom": 4.0, "interaction_parameter_eV_per_shared_site": 0.086, "formation_energy_eV_per_atom": -0.403, "density_g_per_cm3": 3.51, "volume_Å3_per_atom": 15.34, "volume_above_vegards_law_percent": 0.0, "mean_nearest_neighbour_distances_Å": {"Ti–Al": 2.8, "V–Al": 2.78}}, "ground_state": {"method": "r²SCAN", "program": "dft", "energy_above_hull_meV_per_atom": 11}, "notes_on_the_results": {"notes": ["Among measured and predicted phases the hull is of TiAl3 (I4/mmm) and VAl3 (I4/mmm), and lies 7 meV per atom below the end members in this structure, from which the mixing energy is taken.", "The mixing energy takes the end members on the cell's own k-points, and would be 4.0 meV per atom with them on their usual meshes. In our tests on small cells of metals, the k-points left errors of up to 4 meV per atom in the mixing energy.", "The structure is the supercell's average, in TiAl3's symmetry, and the atoms lie up to 0.04 Å from its sites. A learned potential took the relaxation's first steps, and DFT finished it."]}, "run_times": {"this_property": ["r²SCAN single point, 15 runs: from 3 s (4 atoms, 147 k-points, spin-polarised) to 10 s (8 atoms, 300 k-points, spin-polarised, light settings) on 4 vCPUs, summing to 95 s.", "r²SCAN single point, 3 runs: from 10 s (4 atoms, 2,400 k-points) to 3.6 min (64 atoms, 150 k-points) on 16 vCPUs (AMD EPYC), summing to 4.1 min.", "r²SCAN relaxation, 3 runs (4 atoms): from 6 s (600 k-points, 4 steps) to 12 s (3,456 k-points, 5 steps) on 4 vCPUs, summing to 25 s.", "r²SCAN relaxation, 2 runs: 9 s (4 atoms, 3,888 k-points, 5 steps) and 2.0 min (64 atoms, 48 k-points, 4 steps) on 16 vCPUs (AMD EPYC).", "r²SCAN single point with band energies, 4 runs (4 atoms): from 5 s (864 k-points, bands at 17 k-points) to 9 s (864 k-points, bands at 336 k-points) on 4 vCPUs, summing to 27 s.", "r²SCAN single point with band energies (4 atoms, 864 k-points, bands at 1,223 k-points): 10 s on 16 vCPUs (AMD EPYC).", "The learned potential PET-OMat, first guess at the structure, which DFT may not use (4 atoms): 10 s on 4 vCPUs (AMD EPYC).", "The learned potential PET-MAD, relaxations of the shaken end members, with the choice of their supercell (64 atoms): 41 s on 4 vCPUs (AMD EPYC).", "icet and the learned potential PET-MAD, search for a special quasirandom structure, and its relaxation to start DFT from (64 atoms): 27 s on 4 vCPUs (AMD EPYC).", "Together these used 2.0 vCPU-hours.", "Its runs, timed or not, include those on its pure end members."]}}